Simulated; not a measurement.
{"material": "amorphous Zr₆₄Al₃₆ oxide", "family": "amorphous high-κ oxides", "design": {"base": "Zr", "second": "Al", "second_percent": 36, "third": null, "third_percent": 0, "fourth": null, "fourth_percent": 0, "nitrogen": 0}, "nominal_atomic_percent": {"Al": 12.77, "O": 64.54, "Zr": 22.7}, "method": "The learned potential PET-MAD-S 1.6 cooled 6 melts of about 100 atoms (starting temperature 3500 to 4000 K) at 77 to 88 K/ps, with its pressure corrected to DFT's, to 45% of their starting temperature, and then to 300 K in a few ps. r²SCAN+rVV10 then relaxed each glass's atoms and volume at 0 K. Springs kept the hot anions from pairing. So fast a quench leaves more disorder than a real glass has, and the composition may really crystallise or unmix. VASP then calculated the cells in r²SCAN+rVV10 at one k-point, without spin. A cell counts as relaxed if no force is over 0.15 eV/Å. A learned potential proposes how the ions follow a strain or a field, and directions in which it slides are pinned. That can leave one cell's modulus a fifth too high. The moduli are Voigt's averages, an upper bound. Neighbours are counted within 1.32 times the cation's usual distance to its three nearest anions, and their means are over the cations. The mean bond length averages each kind of bond's median. The formation energy is from the elements' crystals and molecules, whose runs had their own cutoff and k-meshes, with no correction. The electrons' responses are plain r²SCAN's. The spectrum is of independent electrons on a finer mesh, with the empty bands raised by HSE06's shift. Tauc's line is fitted where α is 30,000 to 200,000 per cm, and no gap is given where it ends well below the cells' lowest transitions. The index is at 633 nm, from ε∞ in a finite field, with that spectrum's dispersion.", "check_against_measurements": {"summary": "Against measurements on dense films and bulk glasses of oxides and oxynitrides, this method's mean error, and its root-mean-square error in a change, were: density 1% low and 5% (45 cases); Young's modulus 18% low and 21% (29 cases); index 1% high and 3% (34 cases); dielectric constant κ 3% low and 37% (76 cases); Tauc gap 13% low and 23% (31 cases, and 1 with no value). Over amorphous materials of all sorts, they were 1% high and 2% for 50 bond lengths, and 1% high and 13% for 53 coordination numbers. No formation energy or thermal conductivity was compared.", "properties": {"density": {"bar": "met", "least_change_taken_as_resolved": "12%"}, "Young's modulus": {"bar": "missed, with an error in a change of 21% (23% among films), against a bar of 11% and 64% for predicting no change", "least_change_taken_as_resolved": "26%"}, "refractive index": {"bar": "missed, with an error in a change of 4.1% among films, against a bar of 3.5% and 19% for predicting no change", "least_change_taken_as_resolved": "7%"}, "dielectric constant κ": {"bar": "missed, with an error in a change of 37% (45% among films), against a bar of 15% and 90% for predicting no change", "least_change_taken_as_resolved": "57%"}, "Tauc gap": {"bar": "missed, with an error in a change of 23%, against a bar of 9% and 39% for predicting no change", "least_change_taken_as_resolved": "26%"}, "mean bond length": {"bar": "missed, with an error in a change of 2.7% among films, against a bar of 2% and 22% for predicting no change", "least_change_taken_as_resolved": "4%"}, "mean coordination number": {"bar": "missed, with an error in a change of 13% (15% among films), against a bar of 10% and 69% for predicting no change", "least_change_taken_as_resolved": "17%"}}}, "known_limit": "In the comparison with measurements, five of nine films with much La or Zr had a calculated κ of 1.6 to 1.8 times the measured one, though two of LaLuO₃ had a third too little. So a rise in κ that comes from adding either may not be real.", "density_g_per_cm3": {"mean": 4.871, "standard_error": 0.044, "cells": 6}, "youngs_modulus_gpa": {"mean": 140.249, "standard_error": 4.651, "cells": 6}, "refractive_index": {"mean": 2.051, "standard_error": 0.012, "cells": 4}, "static_dielectric_constant": {"mean": 18.254, "standard_error": 0.351, "cells": 4}, "tauc_gap_ev": {"mean": 5.319, "standard_error": 0.071, "cells": 4}, "mean_coordination": {"mean": 5.882, "standard_error": 0.061, "cells": 6}, "mean_bond_length_angstrom": {"mean": 2.04, "standard_error": 0.005, "cells": 6}, "formation_energy_ev_per_atom": {"mean": -3.518, "standard_error": 0.003, "cells": 6}, "reuss_lower_bound_on_youngs_modulus_gpa": 106.331, "neighbours": {"Al": {"O": {"number": 4.724, "median_distance_angstrom": 1.821}}, "O": {"Al": {"number": 0.93, "median_distance_angstrom": 1.821}, "Zr": {"number": 2.301, "median_distance_angstrom": 2.129}}, "Zr": {"O": {"number": 6.529, "median_distance_angstrom": 2.129}}}, "spectrum": {"note": "Near and below the gap it includes the defect states that so fast a quench leaves.", "photon_energy_ev": [4.3, 4.8, 5.3, 5.8, 6.3, 6.8, 7.3, 7.8, 8.3], "epsilon_2": [0.0, 0.0, 0.037, 0.379, 1.463, 2.957, 4.152, 4.736, 4.862]}, "notes_on_the_results": {"remarks": ["HSE06's highest filled and lowest empty levels at Γ, which may be a defect's, lie 4.98, 5.23, 5.26, 5.33 eV apart in the cells. It puts the six levels on each side of the gap 1.17 eV further apart, on average, than r²SCAN does.", "Tauc's line is fitted to the cells' mean r²SCAN spectrum of independent electrons, raised by that much, where α is 30,000 to 200,000 cm⁻¹. α first reaches 10,000 cm⁻¹ at 5.50 eV and 100,000 cm⁻¹ at 6.10 eV.", "The cells' own indices are 2.078, 2.026, 2.037, 2.065, and those cells' mean density is 4.869 g/cm³."]}, "run_times": ["melt and quench on the learned potential PET-MAD-S 1.6 (with VASP's single points, to correct its pressure), 6 runs (96 to 104 atoms): 3,636 to 10,516 s each on 4 vCPUs (AMD EPYC, Intel Xeon).", "r²SCAN+rVV10 relaxation in VASP, 6 runs (96 to 104 atoms): 202 to 624 s each on 16 vCPUs (AMD EPYC, Intel Xeon).", "r²SCAN response to a field in VASP, 4 runs (96 to 104 atoms): 701 to 1,647 s each on 16 vCPUs (AMD EPYC, Intel Xeon).", "r²SCAN+rVV10 force constants in VASP, 4 runs (96 to 104 atoms): 539 to 858 s each on 16 vCPUs (AMD EPYC).", "r²SCAN+rVV10 elastic constants in VASP, 6 runs (96 to 104 atoms): 562 to 1,683 s each on 16 vCPUs (AMD EPYC, Intel Xeon).", "HSE06 levels in VASP, 4 runs (96 to 104 atoms): 289 to 324 s each on 16 vCPUs (AMD EPYC).", "r²SCAN optical spectrum in VASP, 4 runs (96 to 104 atoms): 446 to 859 s each on 16 vCPUs (AMD EPYC, Intel Xeon)."]}